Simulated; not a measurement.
{"material": "HfO2 with Sr on 3.12% of the cation sites and compensating vacancies on 1.56% of the O sites, as a (111) film at -1% biaxial strain", "series": ["Fluorite oxides with 1 Sr on cation sites and 1 anion vacancy, in a cell of 32 formula units, as a (111) film at -1% strain: the host changes", "HfO2 with 1 Sr on cation sites and 1 anion vacancy, in a cell of 32 formula units, as a (111) film: the strain changes", "HfO2 with 1 X on cation sites and 1 anion vacancy, in a cell of 32 formula units, as a (111) film at -1% strain: the element X changes"], "method": "Plane-wave PAW DFT in our DFT code, with static nuclei, in a neutral periodic cell of 32 formula units, Hf31SrO63. Structures were searched with the learned potential PET-MAD, which also proposed the steps, and relaxed on r²SCAN+rVV10's forces at the k-point (¼, ¼, ¼). Values in r²SCAN, PBEsol and LDA are each relaxed again in that functional, on its own lattice, and HSE06's are single points on the r²SCAN+rVV10 structures. Energies, gaps and charges are taken on four k-points that include Γ, after a search for lower electronic states, which also tries spin in the main method, and in the others if the gap is narrow. A gap is between the last filled and the first empty level there, a defect's included. The smooth cutoff is centred at 570 eV, or 510 eV in HSE06. The film is a bulk cell with no surfaces, whose plane is held at this strain from the same composition's stress-free polar phase (positive is tensile). It can stretch and shear out of that plane. The polar phase's long axis is a, its polar and spacer layers alternate along b, and its polar axis is c. Space groups are those of the pure oxides. Each phase was tested for a plateau by relaxing its atoms further, towards 0.001 eV/Å, and then its cell if they moved, and any fall of over 0.5 meV per formula unit was kept. The cations are in one fixed quasi-random arrangement. Coordinations are Hoppe's effective ones, with their weighted bond lengths. PET-MAD tried each compensating vacancy or guest anion on each site in turn, separately in each stress-free phase. The search for the tetragonal phase leans against forms in which Hf and Zr lose their eighth bond, and of two searches for a sevenfold phase, one that keeps it whole is preferred to one that half collapses. Each rival phase is clamped to the same plane, in the lowest of the orientations that fit it best. The polar phase has the film's named orientation, and is listed again in its own lowest one, which is the fair match for its rivals. Lattices are in the first one's axes. The orientations that are tried follow the pure phase's shape and symmetry, so with dopants or vacancies an untried one can lie lower. The other methods keep the main one's orientations, which needn't be their lowest, as the functionals differ in how far they favour a denser one. A phase that wasn't found may last in an orientation that fits less well. Two cells' levels are lined up by the mean electrostatic potential at their O atoms. There is no vibrational, surface or interface energy.", "known_errors": ["The checks against measurements give mean differences, for r²SCAN+rVV10 unless another method is named. Our marks were set beforehand. A value's is in brackets, and changes between compositions or stresses have to be within 50% of their size, with 80% going the right way.", "The polar phase's lattice constants, against measured ones of HfO2 with Ce, Y or Zr and of ZrO2: 0.6% off on 16 values (mark 1%). This met our marks.", "The HSE06 gap, against a film of Hf0.5Zr0.5O2: 6% too high on 1 value (mark 10%). This met our marks.", "The tetragonal phase's energy over the monoclinic's at 0 K, against the heats of that change in hot HfO2 and ZrO2: 28% too high on 2 values (mark 30%); the change is 98% off. This missed our marks.", "Whether the dopants with which one lab found a high remanent polarisation (Y, La, Sr, Ba, Nd, Sm and Er) favour polar over monoclinic HfO2, at 6.25%, more than those with a low one (Al, Ga, In, Mg, Co and Ni): 42 of 42 pairs go the right way. This met our marks. The order within either group wasn't tested.", "Which way HfO2's phases move with more Y, Sr, Ba, Mg or Ce, against experiment: 5 of 6 go the right way. This met our marks. The wrong one is Mg's.", "Other dopants weren't checked, nor the effects of vacancies or strain.", "VASP's r²SCAN+rVV10 differs by 6% on 23 energies (of 36 meV per formula unit on average).", "In undoped crystals, on 33 energies (of 47 meV per formula unit on average), the differences from the RPA are 6% for r²SCAN+rVV10, 33% for r²SCAN, 13% for PBEsol, 35% for LDA and 50% for HSE06.", "A doped cell's stress-free phases are searched twice, the second time harder. So a lower form may remain.", "Another quasi-random arrangement of the dopants changed 84 energies between phases by 24% on average, and 28 meV per formula unit at most."], "doubts": ["Some of these results are doubtful; see the notes after them."], "energy_over_the_polar_phase_meV_per_formula_unit": {"monoclinic (P2₁/c)": {"r²SCAN+rVV10": 40.3, "r²SCAN": 19.9, "PBEsol": 28.7, "LDA": 48.8, "HSE06": 4.0, "methods_agree_on_the_sign": "yes"}, "antipolar orthorhombic (Pbca)": {"r²SCAN+rVV10": -23.0, "r²SCAN": -20.1, "PBEsol": -19.5, "LDA": -21.0, "HSE06": -19.1, "methods_agree_on_the_sign": "yes"}, "best-oriented polar": {"r²SCAN+rVV10": 0.0, "r²SCAN": 0.0, "PBEsol": 0.0, "LDA": 0.0, "HSE06": 0.0, "methods_agree_on_the_sign": "too close to tell"}}, "lowest_of_these": {"r²SCAN+rVV10": "antipolar", "r²SCAN": "antipolar", "PBEsol": "antipolar", "LDA": "antipolar", "HSE06": "antipolar"}, "changes": {"from": "HfO2 with Sr on 3.12% of the cation sites and compensating vacancies on 1.56% of the O sites, as a (111) film at 0% biaxial strain", "the monoclinic (P2₁/c) phase's energy over that of the polar phase in the film's named orientation, in meV per formula unit": {"methods_agree_on_the_sign": "yes", "note": "In the other case a cell that this rests on has partly collapsed towards another phase or variant, and a lower cell wasn't counted."}, "the antipolar orthorhombic (Pbca) phase's energy over that of the polar phase in the film's named orientation, in meV per formula unit": {"r²SCAN+rVV10": -4.6, "r²SCAN": -4.1, "PBEsol": -4.2, "LDA": -4.7, "HSE06": -3.9, "methods_agree_on_the_sign": "yes"}, "the best-oriented polar phase's energy over that of the polar phase in the film's named orientation, in meV per formula unit": {"r²SCAN+rVV10": 0.0, "r²SCAN": 0.0, "PBEsol": 0.0, "LDA": 0.0, "HSE06": 0.0, "methods_agree_on_the_sign": "too close to tell"}, "the polar phase's gap, in eV": {"r²SCAN+rVV10": 0.01, "r²SCAN": 0.01, "PBEsol": 0.0, "LDA": 0.01, "HSE06": 0.01, "methods_agree_on_the_sign": "too close to tell"}, "the polar phase's last filled and first empty levels, in eV": {"HSE06": [0.0, 0.01]}}, "phases": {"polar orthorhombic (Pca2₁)": {"search": "PET-MAD relaxed 17 starts, of which 17 kept this phase, and r²SCAN+rVV10 refined 1.", "r²SCAN+rVV10": {"a_b_c_A": [5.221, 5.005, 5.049], "angles_deg": [89.3, 89.3, 89.3], "volume_per_cation_site_A3": 32.97, "by_element": {"Sr": {"coordination": 6.3, "bond_A": 2.427, "bader_charge_e": 1.59}, "Hf": {"coordination": 6.7, "bond_A": 2.122, "bader_charge_e": 2.72}, "O": {"coordination": 3.4, "bond_A": 2.123, "bader_charge_e": -1.36}}, "mean_anion_shifts_from_fluorite_A": {"tetragonal_along_a": 0.344, "polar_along_c": 0.288, "antipolar_along_c": 0.288}, "mean_stress_in_the_plane_GPa": -4.0, "rms_shift_from_the_pure_phase_A": 0.11}, "r²SCAN": {"a_b_c_A": [5.235, 5.017, 5.066], "angles_deg": [89.3, 89.3, 89.3]}, "PBEsol": {"a_b_c_A": [5.217, 5.005, 5.048], "angles_deg": [89.2, 89.3, 89.3]}, "LDA": {"a_b_c_A": [5.171, 4.965, 5.002], "angles_deg": [89.3, 89.3, 89.3]}, "gap_eV": {"r²SCAN+rVV10": 4.17, "r²SCAN": 4.22, "PBEsol": 3.68, "LDA": 3.65, "HSE06": 5.3}, "lowest_sites_found": [{"what": "anion vacancy", "bonded_sites": ["Hf", "Hf", "Sr"], "nearest_dopant_A": 2.0}]}, "monoclinic (P2₁/c)": {"search": "PET-MAD relaxed 18 starts, of which 18 kept this phase, and r²SCAN+rVV10 refined 2.", "r²SCAN+rVV10": {"a_b_c_A": [5.047, 5.151, 5.371], "angles_deg": [84.3, 87.7, 89.6], "volume_per_cation_site_A3": 34.71, "by_element": {"Sr": {"coordination": 5.9, "bond_A": 2.399, "bader_charge_e": 1.59}, "Hf": {"coordination": 6.2, "bond_A": 2.109, "bader_charge_e": 2.72}, "O": {"coordination": 3.2, "bond_A": 2.115, "bader_charge_e": -1.37}}, "mean_stress_in_the_plane_GPa": -0.6}, "r²SCAN": {"a_b_c_A": [5.06, 5.164, 5.394], "angles_deg": [84.2, 87.6, 89.7]}, "PBEsol": {"a_b_c_A": [5.049, 5.152, 5.372], "angles_deg": [84.3, 87.6, 89.6]}, "LDA": {"a_b_c_A": [5.007, 5.11, 5.315], "angles_deg": [84.4, 87.7, 89.5]}, "gap_eV": {"r²SCAN+rVV10": 4.35, "r²SCAN": 4.39, "PBEsol": 3.87, "LDA": 3.84, "HSE06": 5.47}, "last_filled_and_first_empty_levels'_shifts_from_the_polar_phase_eV": {"HSE06": [0.0, 0.18]}, "lowest_sites_found": [{"what": "anion vacancy", "bonded_sites": ["Hf", "Hf", "Sr"], "nearest_dopant_A": 2.1}]}, "antipolar orthorhombic (Pbca)": {"search": "PET-MAD relaxed 19 starts, of which 19 kept this phase, and r²SCAN+rVV10 refined 2.", "r²SCAN+rVV10": {"a_b_c_A": [5.218, 4.989, 5.056], "angles_deg": [89.3, 89.3, 89.5], "volume_per_cation_site_A3": 32.9, "by_element": {"Sr": {"coordination": 6.2, "bond_A": 2.44, "bader_charge_e": 1.59}, "Hf": {"coordination": 6.7, "bond_A": 2.125, "bader_charge_e": 2.72}, "O": {"coordination": 3.4, "bond_A": 2.125, "bader_charge_e": -1.37}}, "mean_stress_in_the_plane_GPa": -2.9}, "r²SCAN": {"a_b_c_A": [5.23, 5.005, 5.071], "angles_deg": [89.3, 89.3, 89.5]}, "PBEsol": {"a_b_c_A": [5.215, 4.989, 5.055], "angles_deg": [89.4, 89.2, 89.5]}, "LDA": {"a_b_c_A": [5.172, 4.947, 5.01], "angles_deg": [89.4, 89.2, 89.5]}, "gap_eV": {"r²SCAN+rVV10": 4.66, "r²SCAN": 4.79, "PBEsol": 4.07, "LDA": 3.95, "HSE06": 5.78}, "last_filled_and_first_empty_levels'_shifts_from_the_polar_phase_eV": {"HSE06": [-0.09, 0.39]}, "lowest_sites_found": [{"what": "anion vacancy", "bonded_sites": ["Hf", "Hf", "Sr"], "nearest_dopant_A": 2.0}]}, "tetragonal (P4₂/nmc)": {"search": "PET-MAD relaxed 3 starts, of which 0 kept this phase, and r²SCAN+rVV10 refined 1.", "not_found": "In r²SCAN+rVV10 it relaxed to a structure nearer to the polar phase. It ended 0.11 Å rms from the pure polar phase, with 0 atoms over 0.7 Å from its sites, and 7% of the way to the antipolar phase. That end lies at +20.9 meV per formula unit from the polar phase."}, "non-polar orthorhombic (Pbcn)": {"search": "PET-MAD relaxed 2 starts, of which 0 kept this phase, and r²SCAN+rVV10 refined 1.", "not_found": "In r²SCAN+rVV10 it relaxed to a structure nearer to the monoclinic phase. It ended 0.22 Å rms from the pure monoclinic phase, with 0 atoms over 0.7 Å from its sites, and 35% of the way to the tetragonal phase. That end lies at +31.1 meV per formula unit from the polar phase."}, "best-oriented polar": {"search": "PET-MAD relaxed 22 starts, of which 22 kept this phase, and r²SCAN+rVV10 refined 2.", "r²SCAN+rVV10": {"a_b_c_A": [5.221, 5.005, 5.049], "angles_deg": [89.3, 89.3, 89.3], "volume_per_cation_site_A3": 32.97, "by_element": {"Sr": {"coordination": 6.3, "bond_A": 2.427, "bader_charge_e": 1.59}, "Hf": {"coordination": 6.7, "bond_A": 2.122, "bader_charge_e": 2.72}, "O": {"coordination": 3.4, "bond_A": 2.123, "bader_charge_e": -1.36}}, "mean_stress_in_the_plane_GPa": -4.0}, "r²SCAN": {"a_b_c_A": [5.235, 5.017, 5.066], "angles_deg": [89.3, 89.3, 89.3]}, "PBEsol": {"a_b_c_A": [5.217, 5.005, 5.048], "angles_deg": [89.2, 89.3, 89.3]}, "LDA": {"a_b_c_A": [5.171, 4.965, 5.002], "angles_deg": [89.3, 89.3, 89.3]}, "gap_eV": {"r²SCAN+rVV10": 4.17, "r²SCAN": 4.22, "PBEsol": 3.68, "LDA": 3.65, "HSE06": 5.3}, "last_filled_and_first_empty_levels'_shifts_from_the_polar_phase_eV": {"HSE06": [0.0, 0.0]}}}, "r²SCAN+rVV10_structure_of_the_polar_phase": {"cell_A": [[10.441, 0.065, 0.065], [0.059, 10.009, 0.065], [0.059, 0.065, 10.097]], "fractional_positions": {"Sr": "0.0004 0.9857 0.9985", "Hf": "0.0186 0.0097 0.4989; 0.9863 0.2407 0.2457; 0.9857 0.2424 0.7502; 0.0162 0.5151 0.0024; 0.0184 0.5041 0.4973; 0.9852 0.7410 0.2570; 0.9888 0.7334 0.7298; 0.2333 0.0125 0.2521; 0.2343 0.0121 0.7523; 0.2625 0.2388 0.9982; 0.2673 0.2401 0.4998; 0.2348 0.5113 0.2493; 0.2353 0.5090 0.7523; 0.2714 0.7443 0.0008; 0.2717 0.7436 0.5012; 0.5181 0.0113 0.9997; 0.5189 0.0111 0.4993; 0.4824 0.2421 0.2485; 0.4836 0.2412 0.7487; 0.5113 0.5047 0.0014; 0.5167 0.5078 0.5020; 0.4827 0.7430 0.2519; 0.4849 0.7434 0.7498; 0.7367 0.0151 0.2465; 0.7364 0.0143 0.7462; 0.7669 0.2448 0.0004; 0.7700 0.2415 0.4987; 0.7341 0.5078 0.2542; 0.7345 0.5092 0.7530; 0.7480 0.7364 0.0110; 0.7647 0.7425 0.5029", "O": "0.1346 0.1498 0.1288; 0.1200 0.1497 0.3764; 0.1313 0.1451 0.6221; 0.1272 0.1607 0.8684; 0.0663 0.4177 0.1822; 0.1865 0.4113 0.4303; 0.0682 0.4146 0.6811; 0.1859 0.4196 0.9359; 0.1308 0.6540 0.1242; 0.1203 0.6457 0.3761; 0.1350 0.6450 0.6212; 0.1120 0.6549 0.8733; 0.0706 0.9114 0.2181; 0.1916 0.9175 0.4464; 0.0614 0.9150 0.6963; 0.1998 0.9082 0.9263; 0.3839 0.1050 0.1234; 0.3705 0.1057 0.3749; 0.3841 0.1064 0.6247; 0.3711 0.1040 0.8743; 0.3170 0.3414 0.1816; 0.4367 0.3394 0.4331; 0.3165 0.3412 0.6809; 0.4336 0.3393 0.9297; 0.3828 0.6053 0.1275; 0.3691 0.6054 0.3760; 0.3844 0.6057 0.6268; 0.3663 0.6073 0.8754; 0.3199 0.8421 0.1821; 0.4386 0.8412 0.4314; 0.3187 0.8399 0.6818; 0.4472 0.8375 0.9346; 0.6292 0.1479 0.1226; 0.6210 0.1472 0.3724; 0.6325 0.1489 0.6221; 0.6159 0.1457 0.8738; 0.5671 0.4107 0.1827; 0.6848 0.4117 0.4331; 0.5687 0.4140 0.6860; 0.6851 0.4173 0.9338; 0.6266 0.6422 0.1310; 0.6173 0.6477 0.3791; 0.6341 0.6463 0.6292; 0.6139 0.6446 0.8789; 0.5763 0.9066 0.1766; 0.6882 0.9122 0.4283; 0.5694 0.9130 0.6809; 0.7054 0.9147 0.9304; 0.8727 0.1186 0.1302; 0.8721 0.1029 0.3750; 0.8841 0.1063 0.6227; 0.8587 0.1228 0.8657; 0.8192 0.3471 0.1795; 0.9357 0.3398 0.4281; 0.8167 0.3432 0.6761; 0.9310 0.3554 0.9244; 0.8776 0.6085 0.1254; 0.8664 0.6067 0.3763; 0.8824 0.5999 0.6241; 0.8692 0.6420 0.8776; 0.8301 0.8493 0.1641; 0.9384 0.8330 0.4447; 0.8191 0.8406 0.6839"}}, "notes_on_the_results": {"doubts": ["The cell that is listed as the monoclinic phase is strongly distorted, and lies 33% of the way to the tetragonal phase."]}, "run_times": ["one phase's search with PET-MAD, and its r²SCAN+rVV10 relaxations in our DFT code, 10 runs (95 atoms): 397 to 3,605 s each on 4 vCPUs (AMD EPYC).", "tighter r²SCAN+rVV10 relaxations of the phases in our DFT code, 5 runs (95 atoms): 71 to 123 s each on 8 vCPUs (AMD EPYC, Intel Xeon).", "one phase's r²SCAN+rVV10 relaxations in our DFT code as a clamped film, with starts and steps from PET-MAD, 6 runs (95 atoms): 171 to 741 s each on 8 vCPUs (AMD EPYC, Intel Xeon).", "r²SCAN+rVV10 single points in our DFT code, with a search for lower electronic states and Bader charges (95 atoms): 2,918 s on 8 vCPUs (AMD EPYC).", "the phases, bands and saddle relaxed again in r²SCAN, in our DFT code, with steps from PET-MAD (95 atoms): 2,259 s on 8 vCPUs (AMD EPYC).", "tighter r²SCAN relaxations of the phases in our DFT code (95 atoms): 347 s on 8 vCPUs (AMD EPYC).", "r²SCAN single points in our DFT code, with a search for lower electronic states (95 atoms): 903 s on 8 vCPUs (AMD EPYC).", "the phases, bands and saddle relaxed again in PBEsol, in our DFT code, with steps from PET-MAD (95 atoms): 1,351 s on 8 vCPUs (AMD EPYC).", "tighter PBEsol relaxations of the phases in our DFT code (95 atoms): 221 s on 8 vCPUs (AMD EPYC).", "PBEsol single points in our DFT code, with a search for lower electronic states (95 atoms): 330 s on 8 vCPUs (Intel Xeon).", "the phases, bands and saddle relaxed again in LDA, in our DFT code, with steps from PET-MAD (95 atoms): 2,386 s on 8 vCPUs (AMD EPYC).", "tighter LDA relaxations of the phases in our DFT code (95 atoms): 202 s on 8 vCPUs (AMD EPYC).", "LDA single points in our DFT code, with a search for lower electronic states (95 atoms): 165 s on 8 vCPUs (AMD EPYC).", "HSE06 single points in our DFT code, with a search for lower electronic states (95 atoms): 3,812 s on 16 vCPUs (Intel Xeon)."]}